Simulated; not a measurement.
{"formula": "Cs2Cu3CrF12", "space_group": "R-3m", "property": "band gap", "method": {"name": "HSE06, without phonons or spin–orbit coupling", "program": "dft", "known_error": "In our tests HSE06 and r²SCAN disagreed on which magnets are half-metals, as on Co₂MnSi and Co₂FeSi, and we have no test of one spin's gap against measurement."}, "notes": ["HSE06 exaggerates a metal's splitting of the spins, and can make a half-metal of one that really has no such gap, or no moments.", "The calculation keeps the crystal's symmetry, so it could miss a gap that needs orbitals or charges to order, or atoms to pair.", "The remaining notes are on the crystal's structure and ground state.", "r²SCAN+U can choose the wrong magnetic order, or give one to a crystal that really has none."], "caution": "The crystal's structure or ground state is in some doubt; see the notes after the results.", "values": {"band_gap_eV": 0.0, "gap_of_one_spin_eV": 4.69, "sizes_of_the_largest_moments_within_atomic_spheres_μB": {"Cr": 2.37, "Cu": 1.07, "F": 0.13}}, "structure": {"cell": {"a": 7.146, "c": 18.358}, "sites": [["Cs", "6c", 0, 0, 0.3784], ["Cu", "9d", 0.5, 0, 0.5], ["Cr", "3a", 0, 0, 0], ["F", "18h", 0.1281, 0.8719, 0.9427], ["F", "18h", 0.1288, 0.8712, 0.1875]], "relaxed_in": "r²SCAN+U (U = 1 eV on Cr)", "starting_structure": "a guess, made by putting other elements into another crystal's structure, and relaxing or resizing it with learned potentials"}, "ground_state": {"method": "r²SCAN+U", "program": "dft", "energy_above_hull_meV_per_atom": 0, "band_gap_eV": 0.0, "magnetic_order": "ferrimagnetic"}, "notes_on_the_results": {"notes": ["The bands touch, cross or nearly do, so any gap is under 0.05 eV.", "The band edges aren't followed once the gap has closed, so how far the bands overlap or have crossed is unknown.", "It is a half-metal in HSE06: the minority spin has a gap of 4.69 eV, with the Fermi level about 0.8 eV above the gap's lower edge.", "In r²SCAN+U it isn't a half-metal.", "The remaining notes are on the crystal's structure and ground state.", "In its magnetic order, a distortion strains the crystal by up to 1.6% and shifts atoms by up to 0.09 Å, which is averaged out in the structure that is given.", "The ground state's Fermi level lies about 0.1 eV below a gap of about 0.3 eV, with 1 hole between them for every 18 atoms.", "The crystal comes out as a metal with its U, which suits insulators: a U favours moments, and an order of charges or orbitals that would open a gap can be missed."]}, "run_times": {"this_property": ["HSE06 single point with band energies, 2 runs (18 atoms, 60 k-points, bands at 11 k-points, spin-polarised): 76 s to 1.8 min each on 16 vCPUs (AMD EPYC).", "PBEsol+U single point, 2 runs (18 atoms, 2×2×2 k-mesh, spin-polarised): 7 to 8 s each on 4 vCPUs.", "PBEsol+U search for the lowest filling of the orbitals (18 atoms, 2×2×2 k-mesh, spin-polarised, light settings): 58 s on 4 vCPUs (AMD EPYC).", "Together these used 53 vCPU-minutes."]}}